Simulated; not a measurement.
{"formula": "SrCd2Cl6", "space_group": "P-31m", "property": "refractive index and optical absorption", "method": {"name": "r²SCAN+rVV10 by independent particles, moved to HSE06's gap, without excitons, local fields, phonons or spin–orbit coupling", "program": "dft", "known_error": "In our tests on 54 crystals with direct gaps over 1.2 eV, it missed the refractive index measured below the gap by 3% on average, while Abbe numbers were about a quarter too high, and absorption near the edge was often only half the measured."}, "notes": ["The onsets rest on HSE06's gap, which is too narrow in such halides, and leave out excitons, which lower a real edge and so take back part of that error. In our tests on five, that gap lay from 1.5 eV under the measured edge of absorption to 0.3 above it.", "The remaining notes are on the crystal's structure and ground state.", "The gap of a halide in r²SCAN+rVV10 is typically 25 to 35% too narrow, by our tests."], "values": {"refractive_index_at_long_wavelengths": 1.76, "electronic_permittivity": 3.1, "refractive_index_at_589_nm": 1.79, "refractive_index_at_589_nm_by_polarisation": {"across c": 1.79, "along c": 1.78}, "birefringence_at_long_wavelengths": 0.012, "birefringence_at_589_nm": 0.013, "abbe_number": 40, "onset_of_direct_absorption_at_1_per_μm_eV": 5.55, "onset_above_band_gap_eV": 0.25, "onset_of_direct_absorption_at_10_per_μm_eV": 6.2, "direct_absorption_at_589_nm_per_μm": 0, "efficiency_of_an_ideal_solar_cell_0.5_μm_thick_by_direct_absorption_percent": 0.0}, "structure": {"cell": {"a": 6.706, "c": 6.243}, "sites": [["Sr", "1a", 0, 0, 0], ["Cd", "2d", "1/3", "2/3", 0.5], ["Cl", "6k", 0.3565, 0, 0.2619]], "relaxed_in": "r²SCAN+rVV10", "starting_structure": "a calculated one from the Alexandria database"}, "ground_state": {"method": "r²SCAN+rVV10", "program": "dft", "energy_above_hull_meV_per_atom": 26, "magnetic_order": "none"}, "notes_on_the_results": {"notes": ["Every transition is moved up by 0.81 eV, which makes the least direct gap 5.52 eV, as in HSE06. The band gap in HSE06 is 5.30 eV, and without phonons nothing is absorbed between the two.", "The transition across r²SCAN+rVV10's least direct gap, at Γ, is allowed: its Kane energy 2|p|²/m is 1.70 eV, as a mean over polarisations (0.00 across c and 5.1 along c). Another strong transition lies only 0.04 eV higher, and isn't counted.", "The polarisations' onsets lie close together: their spread, from where one reaches 1 per μm to where all do, is 0.03 eV.", "Up to 13 eV, the mean ε₂, smoothed by 0.1 eV, has peaks of 5.6 at 8.4 eV and 3.7 at 12.2 eV."]}, "run_times": {"this_property": ["HSE06 single point with band energies (9 atoms, 3×3×3 k-mesh, bands at 5 k-points): 11 s on 16 vCPUs (Intel Xeon 6975P-C).", "r²SCAN+rVV10 single point with independent-particle optics (9 atoms, 81 k-points, 95 bands, k·p interpolation between the k-points): 41 s on 4 vCPUs (Intel Xeon).", "r²SCAN+rVV10 single point with independent-particle optics (9 atoms, 81 k-points, 1 k-point for the optics, 30 empty bands): 24 s on 4 vCPUs (Intel Xeon).", "Together these used 7.3 vCPU-minutes."]}}